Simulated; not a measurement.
{"formula": "LuGaO3", "space_group": "P6_3cm", "property": "large polarons", "method": {"name": "r²SCAN, by Fröhlich's model and Feynman's solution of it, from the band masses, the Born charges and the vibrations at Γ", "program": "dft", "known_error": "In our tests on six simple semiconductors and halides, the electrons' coupling lay within 20% of the value that follows from measurements in five (listed by Devreese, arXiv:cond-mat/0004497) and was half of it in CuCl (whose measured phonon we took from memory), and holes, edges of d or f bands and compounds of Pb, Bi or Po weren't tested."}, "notes": ["r²SCAN puts lutetium's filled 4f level too high, which may make the holes too heavy. In our tests on 66 wide-gap oxides of Lu, their conductivity mass in r²SCAN was typically 1.5 times that on HSE06's bands, and in 20 it was over twice that.", "Masses are in electron masses, at the polar phonons' energy from each band edge, and α is the Fröhlich coupling. The model leaves out short-range forces, which can trap a carrier whatever its α.", "Here k is in the reciprocal vectors of the cell that is given.", "The remaining notes are on the crystal's structure and ground state.", "The gap in r²SCAN is typically 20 to 30% too narrow, by our tests."], "values": {"electron_frohlich_coupling": 1.43, "electron_polaron_binding_meV": 105, "electron_polaron_mass_m_e": 0.49, "hole_frohlich_coupling": null, "hole_polaron_binding_meV": null, "hole_polaron_mass_m_e": null, "mean_longitudinal_polar_phonon_meV": 72}, "structure": {"cell": {"a": 5.933, "c": 11.615}, "sites": [["Lu", "2a", 0, 0, 0], ["Lu", "4b", "1/3", "2/3", 0.0426], ["Ga", "6c", 0.3342, 0, 0.2751], ["O", "2a", 0, 0, 0.2988], ["O", "4b", "1/3", "2/3", 0.2552], ["O", "6c", 0.3048, 0, 0.112], ["O", "6c", 0.3615, 0, 0.4369]], "relaxed_in": "r²SCAN", "starting_structure": "a calculated one from the Materials Project"}, "ground_state": {"method": "r²SCAN", "program": "dft", "energy_above_hull_meV_per_atom": 12, "magnetic_order": "none"}, "notes_on_the_results": {"notes": ["ε∞ is 3.97 and ε₀ is 12.1, and 1/ε∞ − 1/ε₀, as a mean over directions, is 0.170. The longitudinal polar modes that screen most lie between 62 and 86 meV.", "Electrons, at Γ: the conductivity mass is 0.38, and α uses ⟨√m⟩² = 0.37. Summed over the polar modes, α is 1.43, and with a mean phonon of 72 meV the length √(ħ/2mω) is 11.9 Å. The polaron is bound by 105 meV, and its mass is 0.49.", "Holes, at Γ: the conductivity mass is 9.3, and α uses ⟨√m⟩² = 6.9, over 3 bands. Summed over the polar modes, α is 6.15, and with a mean phonon of 72 meV the length √(ħ/2mω) is 2.8 Å. The polaron is bound by 498 meV, and its mass is 86. With the band's anisotropy, the coupling adds to the polaron's mass, to first order, as α = 6.85 would in a round band. The bands' mixing, which is left out, would make the polaron heavier. By direction and band, the masses run from about 2.5 to 37 or more, so one mass stands for them only roughly. The polaron's binding and mass are unsure, since so strongly coupled a carrier may well trap itself and hop, which a large polaron's model doesn't describe. Many carriers would lie further from the edge than the band was followed, so the conductivity mass and the polaron's mass are rough. None of these numbers for the holes counts as a value, since in some directions their band turns back short of the energy at which its mass is fitted, so that the fitted masses jump from one direction to the next, and since in r²SCAN another valley at a point near k = (0.44, 0, 0), or a flat stretch of the band, lies within 0.05 eV of their edge, and the model leaves that out.", "Each band within 0.12 eV of an edge is calculated out to 0.4 Å⁻¹ from it, and interpolated smoothly between the calculated directions. The conductivity mass is from the carriers' mean squared speed in those bands, by Boltzmann's weights. Their kT is set to two fifths of the phonons' energy, so that a parabolic band's current would be carried at that energy.", "For the coupling and the range of masses, a band is taken as a parabola in each direction, which understates α and the polaron's mass where it flattens further out. Where it doesn't reach the phonons' energy, the parabola is fitted where it comes nearest to that, and is rough. In the coupling, a split-off band counts by its Boltzmann factor at 300 K, or is left out if it's over 0.04 eV away and flat in some direction. A polaron's mass is the conductivity mass times the factor that Feynman's whole solution gives for the ellipsoid that best fits its band."]}, "run_times": {"this_property": ["r²SCAN DFPT Γ-point phonons, permittivity and Born charges with their ground state (30 atoms, 32 k-points, further k-points of its own for the field's response): 7 s on one H100 GPU.", "r²SCAN single point with band energies, 3 runs (30 atoms, 32 k-points): from 16 s (bands at 20 k-points) to 24 s (bands at 42 k-points) on 16 vCPUs (AMD EPYC), summing to 57 s.", "Together these used 15 vCPU-minutes and 7 s of an H100."]}}